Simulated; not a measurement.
{"formula": "SrCo5P3", "space_group": "Cmcm", "property": "electric field gradients and quadrupole couplings", "method": {"name": "r²SCAN", "program": "dft", "known_error": "In our tests on 74 crystals, none a known magnet or with a U, 83 quadrupole couplings lay typically 10% from the measured ones, but small ones can be far off, and in four salts with nearly degenerate d orbitals Fe's Mössbauer splittings were mostly 1.6 to 3 times too large."}, "notes": ["The gradients are for atoms at rest. Vzz is the tensor's principal value of largest size. A coupling is the size of eQVzz/h, for the isotope's tabulated quadrupole moment Q (Stone, IAEA, INDC(NDS)-0833, 2021). A site's number counts its element's sites in the structure's order.", "The gradients are those of the magnetic state, whose order, uneven filling of the orbitals or slight distortion can give a site a gradient or an asymmetry that the structure's symmetry forbids. Where it makes a site's atoms differ, the largest is given. An NQR line leaves out the hyperfine field of that order, which would split it.", "The remaining notes are on the crystal's structure and ground state.", "r²SCAN puts the magnetic metals Cr, Fe and Co too low in energy beside many of their compounds, so one that has been made can seem unstable, most of all where that element is among its competing phases.", "r²SCAN can give a metal moments that are too large, or that the real one lacks, and can choose the wrong order."], "caution": "Some of these results are doubtful; see the notes after them.", "structure": {"cell": {"a": 3.582, "b": 11.571, "c": 11.361}, "sites": [["Sr", "4c", 0, 0.1616, 0.25], ["Co", "4a", 0, 0, 0], ["Co", "8f", 0, 0.1967, 0.5654], ["Co", "8f", 0, 0.4471, 0.1472], ["P", "4c", 0, 0.8807, 0.25], ["P", "8f", 0, 0.3806, 0.5357]], "relaxed_in": "r²SCAN", "starting_structure": "a calculated one from the Alexandria database"}, "values": {"sites": {"Sr": {"Vzz_1e21_V_per_m2": 1.89, "asymmetry": 0.6, "isotope": "87Sr", "quadrupole_coupling_size_MHz": 14.0, "highest_NQR_line_MHz": 2.26}, "Co1": {"Vzz_1e21_V_per_m2": -1.75, "asymmetry": 0.41, "Vzz_axis": "at 71° to its shortest bond (to P)", "isotope": "59Co", "quadrupole_coupling_size_MHz": 17.8, "highest_NQR_line_MHz": 3.74}, "Co2": {"Vzz_1e21_V_per_m2": -2.05, "asymmetry": 0.27, "Vzz_axis": "towards a neighbouring Co", "isotope": "59Co", "quadrupole_coupling_size_MHz": 20.9, "highest_NQR_line_MHz": 4.44}, "Co3": {"Vzz_1e21_V_per_m2": -1.46, "asymmetry": 0.43, "Vzz_axis": "towards a neighbouring Co", "isotope": "59Co", "quadrupole_coupling_size_MHz": 14.8, "highest_NQR_line_MHz": 3.12}, "P1": {"Vzz_1e21_V_per_m2": -1.69, "asymmetry": 0.46}, "P2": {"Vzz_1e21_V_per_m2": -1.75, "asymmetry": 0.11}}}, "ground_state": {"method": "r²SCAN", "program": "dft", "energy_above_hull_meV_per_atom": 25, "magnetic_order": "antiferromagnetic", "kind_of_order_is_decided_in_this_method": false}, "notes_on_the_results": {"notes": ["By Löwdin's projections, Co1's d orbitals hold 7.99 electrons, and dxy + dx²−y² − (dxz + dyz)/2 − dz² is −0.02, with z along the axis of Vzz; Co2's d orbitals hold 8.01 electrons, and dxy + dx²−y² − (dxz + dyz)/2 − dz² is +0.06, with z along the axis of Vzz; Co3's d orbitals hold 7.88 electrons, and dxy + dx²−y² − (dxz + dyz)/2 − dz² is +0.13, with z along the axis of Vzz. These counts move charge from anions to cations, so they compare only between sites with like neighbours, and to about 0.03 electron. A positive imbalance makes Vzz more positive, but uneven p orbitals, which aren't counted, often outweigh it.", "At Sr, P1 and P2, a coarser mesh of k-points may change the gradient by up to a quarter, or by 0.04 × 10²¹ V/m² where it is small.", "The remaining notes are on the crystal's structure and ground state.", "The magnetic order is undecided, since the lowest states are too close to rank with confidence."]}, "run_times": {"this_property": ["r²SCAN single point with electric field gradients, 2 runs (36 atoms, spin-polarised): 1.8 min (126 k-points) and 3.2 min (210 k-points) on 16 vCPUs (AMD EPYC).", "r²SCAN single point (36 atoms, 224 k-points, spin-polarised): 4.2 min on 16 vCPUs (AMD EPYC).", "Together these used 2.5 vCPU-hours."]}}